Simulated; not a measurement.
{"film": "amorphous In–Zn oxide (In:Zn = 1:1)", "defect": "one H in an oxygen vacancy", "method": "Plane-wave PAW DFT in VASP 6.6.1, with the potentials In_d, Ga_d_GW, Zn, O and H, at 450 eV, in a periodic amorphous cell of about 72 metal atoms, made self-consistent at the one k-point (¼, ¼, ¼). Each run begins with a rough one in PBEsol, which in a charged cell gives a BRMIX warning, as it starts from neutral atoms. Every run is a single point at a structure that r²SCAN relaxed in our DFT code, in a cell that a learned potential had quenched. A defect's structure is a minimum from a search about one site. It needn't be the lowest there, nor its charge the stable one. The cell has one defect for about 100 O, and a uniform background cancels any charge. Its O are matched to the perfect film's by the least movement, which also names any vacant site, and a distance from the defect is from the nearest of that site and its H. r²SCAN and LAK are meta-GGAs, and HSE06 is a screened hybrid. A quadrupole coupling, as NMR sees it, is C_Q = eQV_zz/h, where V_zz is the largest principal value in size of the electric field gradient at the nucleus, with the atoms at rest and no spin. η is that tensor's asymmetry, from 0 to 1, and near 1 the sign of C_Q means little. Q is 2.85783 for ²H, −25.58 for ¹⁷O, 772 for ¹¹⁵In, 107 for ⁷¹Ga and 122 for ⁶⁷Zn, in mb (Pyykkö, Mol. Phys. 116, 1328, 2018), the last good to 8%. The cores are frozen, so their polarisation is left out. The atoms described are any H, any hydroxyl's O, the nearest metal to any H on metal and, where electrons are trapped, the nearby metal or pair of metals whose spheres gain most s electrons in r²SCAN. Beside an H, those must also match the metals that hold the electrons in our DFT code. If that leaves no O or no metal, the most changed one is added, which is that within 4 Å whose 1s level the defect moves most, up or down. In, Ga and Zn count as bonded to O within 2.65, 2.35 and 2.5 Å, and to H within 2.45, 2.2 and 2.25, and H to O within 1.3.", "film's_making": "The film is modelled by 7 cubic, periodic and stoichiometric cells of 162 atoms, with no surface and no hydrogen of their own. A learned potential cooled each from a melt, at 10 K/ps from 1,900 to 700 K, at no pressure. 5 more of this film's cells were dropped for beginning to crystallise. r²SCAN relaxed the cells to zero pressure, though a cube keeps a shear stress of about 1 GPa, and aged them: it put a vacancy (neutral, and +2) or a proton at each O, or a hydride beside each metal atom, relaxed, undid that and relaxed again, and kept any form that was over 0.04 eV lower with no O–O or metal–metal bond. A wider search can still find lower ones. A sputtered or ALD film isn't made so, and its structure may differ.", "known_errors": "Against PySCF's r²SCAN with all electrons in 11 small molecules, the gradients at In, Ga and Zn were on average 10 to 12% too small with the usual potentials, and 2 to 4% with semicore ones, which free the next s and p shells. With either they were about 4% too small at O, and 3% too large at H. In four cells of amorphous InGaZnO₄, semicore potentials raised In's by 10%, Ga's by 9% and Zn's by 4%. No value here is corrected for that. In five defects' cells with the usual potentials, a cutoff of 600 eV or four k-points moved an element's in r²SCAN by under 1% on average. No larger cell was tried, and no second code has repeated a film.", "lab_check": "Against seven measured couplings of Zn, Ga and O in crystalline oxides and hydroxides, r²SCAN's median miss was 20%, which misses our bar of 15%, LAK's 20% and HSE06's 18%. r²SCAN's were 20 to 26% too small at three Ga, 43% at the one Zn, and up to 17% too large at three O. With semicore potentials, which we tried afterwards, its median miss was 18%. We found none at In or H, or in a film.", "series": "Quadrupole couplings: single H atoms in oxygen vacancies in amorphous In–Zn oxide (In:Zn = 1:1)", "cell": {"name": "cell 2, site 93", "atoms_with_no_defect": "In36 Zn36 O90", "side_Å": 12.77, "film's_density_g/cm³": 6.32}, "charge": "−1", "hydrogen_is": "H on metal", "metals_about_the_vacant_site_in_the_perfect_film": "InZn3", "atoms_within_4_Å_of_the_defect_or_described_below,_by_their_numbers_in_this_cell,_xyz_in_Å": "the vacant site: -0.20 -0.32 0.32; H 161: 0.00 0.00 0.00; Zn 52: -1.47 -0.04 -0.87; Zn 37: 0.80 1.50 0.38; In 11: 1.03 -2.11 -0.13; Zn 71: -1.80 -1.69 1.57; O 100: -2.11 -1.84 -0.50; O 120: 2.16 1.38 -1.17; O 148: -0.93 2.39 1.21; O 88: -0.09 -2.67 1.95; Zn 50: 1.13 0.47 -2.62; O 145: -0.81 0.24 -2.81; O 101: -2.97 0.00 1.31; O 96: 2.54 -1.46 1.08; O 138: 1.83 1.48 2.03; O 127: 1.81 -1.34 -2.29; O 104: -2.73 1.38 -1.18; Zn 39: -2.17 1.37 2.46; O 121: -1.02 0.49 3.71; O 155: -0.50 3.05 -1.98; Zn 56: 2.76 -0.21 2.51; Zn 58: -2.10 3.03 -0.26; In 15: -1.09 -3.61 -1.23", "about_this_form": ["In r²SCAN this form's highest filled level lies over the conduction edge or within 0.3 eV of it, so in a larger cell the band may take its electrons.", "Its H is bonded as at charge +1, and metals nearby trap the two further electrons. Except in Ga-rich films with no In, such forms nearly always lie over their site's form at +1 in HSE06, even with the Fermi level at the conduction edge."], "nuclei": [{"nucleus": "²H of atom 161", "is": "an H on metal", "neighbours_(and_how_many_O_each_metal_has)": "Zn at 1.71 Å (3 O), Zn at 1.74 Å (4 O), In at 2.35 Å (3 O); nearest O at 2.82 and 2.83 Å", "C_Q_MHz": {"r²SCAN": 0.044, "LAK": 0.045, "HSE06": 0.046}, "η": {"r²SCAN": 0.77, "LAK": 0.77, "HSE06": 0.77}}, {"nucleus": "¹⁷O of atom 127", "is": "the most changed O within 4 Å", "neighbours_(and_how_many_O_each_metal_has)": "Zn at 1.96 Å (4 O), Zn at 2.03 Å (4 O), In at 2.05 Å (5 O), In at 2.42 Å (3 O)", "from_the_defect_Å": 3.21, "in_the_perfect_film": "Zn at 2.01 Å (4 O), In at 2.08 Å (5 O), Zn at 2.12 Å (4 O), In at 2.26 Å (5 O)", "moved_from_there_Å": 0.2, "in_the_perfect_film_in_r²SCAN": {"C_Q_MHz": 3.39, "η": 0.18}, "C_Q_MHz": {"r²SCAN": 2.53, "LAK": 2.4, "HSE06": -2.76}, "η": {"r²SCAN": 0.94, "LAK": 0.91, "HSE06": 0.89}}, {"nucleus": "⁶⁷Zn of atom 52", "is": "the nearest metal to an H on metal", "neighbours": "O at 1.93, 1.95 and 2.06 Å; H at 1.71 Å; nearest metal Zn at 2.97 Å", "from_the_defect_Å": 1.71, "in_the_perfect_film": "O at 1.92, 1.95, 1.97 and 2.05 Å; nearest metal Zn at 2.83 Å", "moved_from_there_Å": 0.22, "in_the_perfect_film_in_r²SCAN": {"C_Q_MHz": -21.9, "η": 0.22}, "C_Q_MHz": {"r²SCAN": -17.3, "LAK": -17.5, "HSE06": -17.8}, "η": {"r²SCAN": 0.83, "LAK": 0.85, "HSE06": 0.84}}, {"nucleus": "¹¹⁵In of atom 11", "is": "a metal with a share of the trapped electrons", "neighbours": "O at 2.04, 2.42 and 2.43 Å; H at 2.35 Å; nearest metal In at 2.82 Å", "from_the_defect_Å": 2.22, "in_the_perfect_film": "O at 2.03, 2.05, 2.11, 2.26 and 2.40 Å; nearest metal Zn at 3.08 Å", "moved_from_there_Å": 0.32, "s_electrons_gained_in_r²SCAN": 0.21, "in_the_perfect_film_in_r²SCAN": {"C_Q_MHz": 230, "η": 0.28}, "C_Q_MHz": {"r²SCAN": -520, "LAK": -533, "HSE06": -552}, "η": {"r²SCAN": 0.46, "LAK": 0.44, "HSE06": 0.45}}, {"nucleus": "¹¹⁵In of atom 15", "is": "a metal with a share of the trapped electrons", "neighbours": "O at 2.11, 2.16, 2.16, 2.25 and 2.27 Å; nearest metal In at 2.82 Å", "from_the_defect_Å": 3.74, "in_the_perfect_film": "O at 2.09, 2.12, 2.12, 2.18, 2.23 and 2.26 Å; nearest metal Zn at 2.94 Å", "moved_from_there_Å": 0.21, "s_electrons_gained_in_r²SCAN": 0.06, "in_the_perfect_film_in_r²SCAN": {"C_Q_MHz": 141, "η": 0.85}, "C_Q_MHz": {"r²SCAN": 186, "LAK": 193, "HSE06": 196}, "η": {"r²SCAN": 0.52, "LAK": 0.61, "HSE06": 0.54}}], "other_atoms_within_4_Å": {"columns": "the atom (and its neighbours), its distance from the defect in Å, C_Q in MHz in the perfect film in r²SCAN, the same here in r²SCAN, LAK and HSE06, and η here in r²SCAN", "rows": ["Zn 37 (4 O and 1 H, was 4 O) 1.74 15.8 15.0 15.4 15.4 0.38", "Zn 71 (4 O, was 5 O) 2.45 23.5 24.4 25.0 24.8 0.41", "O 100 (In2Zn2) 2.57 -1.60 1.64 1.68 1.85 0.66", "O 120 (In2Zn2) 2.82 -2.45 -2.66 -2.58 -2.76 0.22", "O 148 (InZn3) 2.84 -2.14 -1.66 -1.56 -1.72 0.91", "O 88 (In2Zn2) 2.87 3.73 4.34 4.16 4.56 0.33", "Zn 50 (4 O) 2.89 26.6 26.3 26.9 26.5 0.19", "O 145 (InZn3) 2.93 1.54 1.25 1.16 1.35 0.65", "O 101 (InZn3) 2.96 2.74 3.05 2.97 3.15 0.79", "O 96 (InZn2) 3.06 4.43 4.76 4.40 4.99 0.70", "O 138 (InZn3) 3.11 -1.75 -1.37 -1.33 -1.43 0.52", "O 104 (In2Zn2) 3.28 1.47 1.47 1.31 1.59 0.53", "Zn 39 (4 O) 3.37 -12.9 -11.1 -11.2 -11.4 0.57", "O 121 (InZn2) 3.58 3.06 2.86 2.57 3.09 0.68", "O 155 (In3Zn) 3.67 2.61 2.68 2.48 2.90 0.75", "Zn 56 (4 O) 3.68 -13.3 -14.2 -14.5 -14.9 0.64", "Zn 58 (5 O) 3.69 -14.7 -16.6 -16.9 -17.0 0.85"]}, "run_times": ["r²SCAN ground state, with core levels and field gradients, in VASP, 2 runs (162 atoms): 721 to 1,083 s each on 16 vCPUs (AMD EPYC, Intel Xeon).", "LAK ground state, with core levels and field gradients, in VASP (162 atoms): 762 s on 16 vCPUs (Intel Xeon).", "HSE06 ground state, with core levels and field gradients, in VASP (162 atoms): 2,600 s on 16 vCPUs (Intel Xeon)."]}